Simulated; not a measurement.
{"formula": "BaO", "space_group": "Fm-3m", "property": "point defect", "of": {"defect": "K on Ba's site"}, "method": {"name": "DD-RSH-CAM supercell at one k-point, with the atoms held where r²SCAN left them after a search in PBEsol, and corrected for its size", "program": "VASP 6.6.1, with our DFT code for the band gap and the permittivities, and pydefect 0.10.1 for the correction", "known_error": "Four deep acceptors' levels were 0.4 to 1.2 eV deeper than measured."}, "notes": ["Charges from +1 to −1 were calculated, in a supercell of 54 atoms whose images lie 11.8 Å apart. There, at one mean-value k-point, away from Γ, VASP relaxed eight defect structures with PBEsol, and then, with r²SCAN, the best at each charge that the defect held. A relaxation stops, often at its first step in the second functional, once it is predicted to gain under 4 meV more in the first or 8 meV in the second, and that gain is counted. One that runs out of steps may have up to 50 meV left. The size correction (after Kumagai and Oba) uses a static permittivity of 59.", "This K has no valence electron left to give once the defect's charge is −1, so at +1 the further holes are on the host's atoms, some of which may have formed a new bond. Only the nearest neighbours are listed, so longer bonds may be left out.", "The remaining notes are on the crystal's structure and ground state.", "The gap in r²SCAN is typically 20 to 30% too narrow, by our tests."], "caution": "Some of these results are doubtful; see the notes after them.", "structure": {"cell": {"a": 5.544}, "sites": [["Ba", "4a", 0, 0, 0], ["O", "4b", 0.5, 0.5, 0.5]], "relaxed_in": "r²SCAN", "starting_structure": "a measured one from the Crystallography Open Database"}, "values": {"host_band_gap_eV": 4.58, "stable_charges": [1, 0, -1], "further_charges_may_be_stable": true, "transition_levels": [{"charges": "+1/0", "above_valence_band_eV": 0.67, "below_conduction_band_eV": 3.92}, {"charges": "0/-1", "above_valence_band_eV": 1.26, "below_conduction_band_eV": 3.32}]}, "ground_state": {"method": "r²SCAN", "program": "our DFT code", "energy_above_hull_meV_per_atom": 0, "magnetic_order": "none"}, "notes_on_the_results": {"notes": ["VASP then ran DD-RSH-CAM on three of the defect's structures and on the perfect cell, with the atoms held. Those are the states that were stable in r²SCAN or might become so, and the hybrid hasn't tested any other charge. The valence-band top is the perfect cell's highest level, moved by r²SCAN's step from its k-point to the true top, and the gap of 4.6 eV is DD-RSH-CAM's by our DFT code. DD-RSH-CAM's share of exact exchange falls from 100% at short range to 26% at long range, which is the inverse of the crystal's electronic permittivity, and is half way between at 0.4 Å.", "As the Fermi level rises through the gap, the defect's charge goes from +1 to 0, then −1. (+1/0) lies 0.67 eV above the valence-band top and 3.92 eV below the conduction-band bottom. (0/−1) lies 1.26 eV above the valence-band top and 3.32 eV below the conduction-band bottom.", "Counting from the valence-band top, the study from r²SCAN's energies, in HSE06's gap of 3.3 eV, has (0/−1) at 0.35 eV. That puts (0/−1) 2.97 eV below HSE06's conduction-band bottom. That study's energy at a charge of 0 isn't plain r²SCAN's, whose self-interaction tends to spread a carrier. The trapped hole's energy is taken from its orbital, as calculated in the same structure without that carrier.", "At a charge of −1, it has 6 O at 2.89 Å, where Ba had 6 O at 2.77 Å. At a charge of 0, with one unpaired electron and 84% of the atoms' spin on one O, it has 6 O at 2.82 to 2.90 Å, where Ba had 6 O at 2.77 Å. At a charge of +1, it has 6 O at 2.52 to 2.95 Å, where Ba had 6 O at 2.77 Å, and lies 0.5 Å off the site, and 2 O atoms have moved 1.1 to 1.2 Å off their sites.", "At a charge of +1, DD-RSH-CAM leaves a force of 1.0 eV/Å, net of any in the perfect cell, on an atom, so that state might gain up to some tenths of an eV by relaxing. With self-interaction taken out, the study in r²SCAN traps a hole 0.35 eV from the valence-band top, at a charge of 0. Methods can differ by half an eV or more on such a carrier, even on one structure.", "No starting structure put a second hole into the first one's distortion, so a state with two may lie lower than any here, which would deepen its level or add one.", "In the study in r²SCAN, the last hole at a charge of +1 is bound hardly more deeply, if at all, than one that traps itself in the perfect crystal, which gains 0.15 eV with its self-interaction avoided. So it may belong or pass to the host, and that charge may not be stable. In our tests on nine oxides of Zn, Cd or main-group metals, DD-RSH-CAM's gap was always wider than the measured one, by 0.7 eV on average. So this gap may be too wide, and levels may lie nearer one edge or both than is given."]}, "run_times": {"this_property": ["Our DFT code, r²SCAN DFPT permittivity and Born charges with their ground state (2 atoms, 7×7×7 k-mesh, further k-points of its own for the field's response): 6 s on 4 vCPUs (AMD EPYC).", "Our DFT code, RPA@r²SCAN dielectric matrix at one q-point with its ground state (2 atoms, 2×2×2 k-mesh, 382 empty bands, 150 eV screening cutoff): 2 s on 4 vCPUs (AMD EPYC).", "Our DFT code, DD-RSH-CAM single point (2 atoms, 6×6×6 k-mesh): 7 s on 16 vCPUs (AMD EPYC).", "Our DFT code, r²SCAN single point (2 atoms, 6×6×6 k-mesh): 3 s on 4 vCPUs (Intel Xeon).", "Our DFT code, HSE06 single point (2 atoms, 6×6×6 k-mesh): 3 s on 16 vCPUs (AMD EPYC).", "Our DFT code, r²SCAN single point with band energies (2 atoms, 432 k-points, bands at 4 k-points): 3 s on 4 vCPUs (Intel Xeon).", "Our DFT code, r²SCAN DFPT Γ-point phonons, permittivity and Born charges with their ground state (2 atoms, 7×7×7 k-mesh, further k-points of its own for the field's response): 7 s on 4 vCPUs (Intel Xeon).", "pydefect, finite-size charge corrections, 12 runs: 1 to 3 s each on 4 vCPUs (AMD EPYC), summing to 25 s.", "Its runs, timed or not, include those on the perfect crystal, and the semilocal search for the defect's structures."]}}